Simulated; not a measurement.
{"material": "amorphous SiO₂/largely crystalline HfO₂ with an oxide layer of 75% Zr and 25% Ga", "family": "dipole layers between amorphous silica and largely crystalline hafnia", "design": {"dopant": "Ga", "codopant": "Zr", "share": 75}, "added_cations_1e14_per_cm2": {"Ga": 1.81, "Zr": 5.44}, "method": "Learned potentials made this structure. NEP89 quenched the two films, and PET-MAD relaxed them, and then, with every mass set to 25 u, melted the middle of the stack at 5000 K, held it at 3200 K for 4.5 ps, cooled it to 1400 K in 9 ps and then to 100 K, and relaxed it. r²SCAN at 500 eV (PAW, Γ point, dipole correction) then relaxed it for up to 12 steps, towards 0.12 eV/Å. Atoms tagged 0 stayed where the potentials put them, and those tagged 2 moved as one body. The undoped stacks' and crystalline oxides' values were calculated beforehand in the DFT code, with the same PAW files. A threshold shift is the vacuum step of a blank, which is the same stack with a layer of HfO₂, less this stack's.", "check_against_measurements": "This method missed its check: for six elements, differences between mean shifts were 0.32 V off, where 0.25 was allowed and predicting no change gives 0.44. That supports a large change's direction, and not its size. The other quantities are unchecked. No measured shift was compared for Ga. No measured shift was compared for Zr.", "limits": "There is no silicon channel, gate metal or fixed charge, and the layer was put at the interface by hand. The potentials have no explicit long-range electrostatics. PET-MAD's energies favour large dipoles more than r²SCAN's do, so it probably exaggerates differences between layers. The slab's free faces can set its gap. The melt's height is fixed by an assumed volume for each oxide, which the added thickness mostly repeats.", "note": "This is one small glass. Its step scatters from glass to glass by 0.6 to 1.2 V, depending on the layer, so only the mean of many is a prediction. A state's shares are as the DFT code divides it among the atoms, and another division would give other shares.", "zero_of_the_shifts": "The blank only adds HfO₂ to HfO₂, which should shift nothing, yet its vacuum step lies 0.26 ± 0.05 V from that of the stack with no layer, for an unknown cause. So the zero of these shifts is unsure by about that much, and those from the blank were mostly more negative than the measured ones. This layer's mean shift is negative from the blank and positive from the stack with no layer, so the calculation doesn't show which way it moves a threshold.", "threshold_shift_of_all_cells_V": {"mean": -0.152, "standard_error": 0.068, "cells": 128, "mean_from_the_stack_with_no_layer": 0.113}, "r2SCAN": {"vacuum_step_hafnia_less_silica_eV": -1.583, "slab_gap_eV": 3.938, "highest_filled_state_shares": {"O": 0.95, "Si": 0.0, "Hf": 0.04, "Zr": 0.01, "Ga": 0.0}, "lowest_empty_state_shares": {"O": 0.39, "Si": 0.0, "Hf": 0.55, "Zr": 0.06, "Ga": 0.0}, "threshold_shift_V": 0.288, "largest_force_left_eV_per_angstrom": 0.113, "dopants": {"Ga": {"effective_coordination_number": 3.92, "oxygen_bond_angstrom": 1.831, "share_of_its_oxygens_on_Si": 0.5, "share_of_its_oxygens_on_Hf": 0.12}, "Zr": {"effective_coordination_number": 5.04, "oxygen_bond_angstrom": 2.079, "share_of_its_oxygens_on_Si": 0.43, "share_of_its_oxygens_on_Hf": 0.5}}, "Si_O_Si_bridges": 40, "oxygens_on_one_Si": 17, "O_O_bonds": 0}, "structure_from_the_learned_potentials": {"cell_angstrom": [10.5, 10.5, 29.0], "elements": "O O Si O O O O Si O O O Si O O O Si O Si Si O O O O O O O Si O Si Si O O O Si O O Si O Si O Si O O O O Si O O Si O Si O O O O Si O O Si O O Si Si O O Si Si O Si Si O O O O Hf O O O O O O O O O Hf Hf O Hf Hf O O Hf O Hf O O O Hf O Hf Hf O O O O O O Hf Hf O O O Hf Hf O O Hf O Hf O O Hf O O O Hf O O O O Hf Hf O Hf O O O Hf O O O O Hf Hf Zr Zr Ga O O O O O Zr Zr O O Ga O O O O O O Zr O Zr O", "tags": "10001001100001100100101100100110101011111001100111110011100001001111001122121112221222121112211211212121222122111212121122221221111222112111212111111111111111111111111", "positions_angstrom": [[5.511, 8.841, 10.397], [10.329, 9.98, 5.463], [3.38, 1.358, 6.166], [6.757, 5.049, 8.36], [0.703, 9.28, 9.988], [6.169, 8.656, 5.663], [4.841, 9.188, 7.845], [2.943, 10.218, 11.68], [2.423, 3.894, 12.052], [3.032, 5.545, 5.238], [8.821, 7.913, 5.539], [7.364, 7.682, 6.206], [7.902, 3.769, 6.391], [9.41, 6.717, 9.212], [3.211, 2.21, 10.271], [0.332, 0.782, 6.282], [10.494, 8.426, 7.572], [4.266, 2.073, 9.114], [10.331, 9.633, 8.661], [9.469, 2.91, 8.387], [9.47, 4.519, 10.656], [4.723, 3.605, 8.987], [4.794, 6.486, 9.211], [5.362, 0.879, 9.395], [10.488, 4.592, 6.683], [1.016, 7.548, 5.272], [9.628, 2.983, 10.044], [3.54, 8.05, 5.9], [9.413, 3.357, 6.827], [5.618, 6.972, 10.581], [9.558, 2.468, 16.211], [0.295, 0.471, 7.885], [8.563, 1.997, 10.713], [10.304, 8.426, 5.941], [4.313, 10.244, 12.552], [1.853, 0.997, 5.846], [0.721, 8.429, 11.378], [7.26, 7.279, 10.439], [2.026, 2.494, 11.295], [6.775, 2.917, 12.786], [10.205, 1.578, 15.036], [9.912, 2.078, 5.959], [6.963, 6.157, 5.903], [5.759, 5.187, 10.915], [0.956, 4.978, 9.211], [3.625, 4.202, 6.004], [1.872, 6.428, 7.404], [4.218, 9.669, 17.97], [8.216, 7.812, 9.225], [3.293, 10.032, 10.074], [5.475, 4.959, 9.338], [10.091, 8.903, 12.448], [3.558, 1.579, 7.773], [3.666, 2.724, 5.315], [0.617, 2.519, 10.523], [4.746, 9.84, 9.347], [2.09, 1.055, 12.116], [4.324, 0.111, 5.699], [2.386, 6.914, 5.92], [5.187, 4.408, 6.372], [7.48, 7.823, 7.806], [10.347, 5.774, 10.11], [4.714, 9.126, 6.244], [2.556, 3.998, 7.228], [0.592, 6.802, 11.158], [6.808, 4.573, 18.675], [5.97, 3.55, 13.991], [2.127, 8.853, 12.067], [6.7, 4.818, 6.749], [1.29, 4.928, 7.64], [10.161, 10.484, 15.518], [8.817, 9.351, 9.29], [6.354, 5.75, 23.698], [1.104, 8.504, 21.937], [3.274, 3.54, 18.152], [1.095, 5.776, 21.746], [2.866, 7.32, 19.752], [9.268, 9.6, 19.88], [7.384, 10.388, 12.704], [4.608, 8.506, 21.925], [4.606, 0.531, 21.74], [6.354, 0.5, 23.693], [7.42, 6.034, 15.756], [2.851, 5.752, 23.691], [9.856, 9.624, 22.234], [8.102, 1.787, 23.33], [2.988, 4.528, 20.137], [8.102, 7.036, 23.327], [1.368, 1.139, 19.588], [6.542, 3.08, 15.401], [4.353, 2.222, 16.893], [4.604, 1.789, 23.324], [4.602, 3.255, 21.935], [4.67, 0.31, 19.597], [6.292, 4.439, 20.192], [9.853, 8.189, 23.762], [0.691, 7.593, 17.809], [8.053, 0.695, 19.605], [6.351, 8.191, 23.749], [2.391, 8.661, 18.334], [4.603, 7.041, 23.319], [3.223, 0.264, 15.254], [6.351, 2.941, 23.758], [6.471, 9.812, 20.153], [1.099, 3.252, 21.934], [9.851, 5.747, 23.698], [8.11, 8.501, 21.937], [9.741, 9.53, 17.322], [9.849, 4.371, 22.227], [9.85, 2.939, 23.755], [5.214, 8.155, 14.479], [7.546, 7.972, 13.482], [4.509, 6.051, 19.717], [2.85, 4.372, 22.227], [6.069, 7.182, 19.791], [2.857, 8.191, 23.748], [3.092, 2.261, 15.167], [9.857, 0.499, 23.706], [8.906, 6.569, 16.798], [8.323, 8.18, 17.922], [2.851, 2.94, 23.754], [2.856, 9.624, 22.223], [8.109, 0.525, 21.749], [4.605, 5.776, 21.742], [7.931, 5.773, 18.52], [1.102, 1.788, 23.326], [2.858, 0.5, 23.691], [3.312, 1.871, 19.474], [6.077, 0.056, 15.894], [5.225, 4.815, 18.094], [8.072, 7.634, 19.838], [6.354, 4.372, 22.229], [8.1, 3.248, 21.934], [1.1, 7.038, 23.326], [9.836, 1.782, 19.489], [1.176, 2.127, 14.706], [8.101, 5.775, 21.745], [1.026, 6.045, 19.65], [1.031, 10.267, 18.136], [1.365, 2.678, 18.156], [1.099, 0.529, 21.745], [2.725, 9.963, 20.085], [6.36, 9.624, 22.224], [1.917, 5.955, 16.23], [8.959, 9.442, 13.897], [4.414, 9.411, 15.882], [6.501, 6.768, 14.43], [7.685, 3.331, 18.046], [9.392, 8.199, 15.632], [10.334, 4.45, 19.716], [4.858, 7.145, 12.046], [9.275, 1.27, 13.697], [6.479, 1.721, 16.847], [3.746, 5.213, 12.873], [2.677, 4.024, 16.165], [2.687, 5.923, 14.27], [7.976, 1.653, 12.372], [4.322, 3.227, 13.835], [2.459, 5.501, 18.064], [8.27, 0.409, 17.612], [5.707, 5.192, 13.794], [10.466, 5.218, 16.733], [9.926, 7.053, 20.117], [5.851, 9.035, 12.586], [3.027, 7.801, 16.549], [9.905, 3.368, 18.018], [6.146, 1.482, 18.904]]}, "structure_after_r2SCAN": {"cell_angstrom": [10.5, 10.5, 29.0], "elements": "O O Si O O O O Si O O O Si O O O Si O Si Si O O O O O O O Si O Si Si O O O Si O O Si O Si O Si O O O O Si O O Si O Si O O O O Si O O Si O O Si Si O O Si Si O Si Si O O O O Hf O O O O O O O O O Hf Hf O Hf Hf O O Hf O Hf O O O Hf O Hf Hf O O O O O O Hf Hf O O O Hf Hf O O Hf O Hf O O Hf O O O Hf O O O O Hf Hf O Hf O O O Hf O O O O Hf Hf Zr Zr Ga O O O O O Zr Zr O O Ga O O O O O O Zr O Zr O", "tags": "10001001100001100100101100100110101011111001100111110011100001001111001122121112221222121112211211212121222122111212121122221221111222112111212111111111111111111111111", "positions_angstrom": [[5.506, 8.838, 10.356], [10.329, 9.98, 5.463], [3.38, 1.358, 6.166], [6.757, 5.049, 8.36], [0.732, 9.268, 9.961], [6.169, 8.656, 5.663], [4.841, 9.188, 7.845], [2.938, 10.219, 11.694], [2.351, 3.915, 11.969], [3.032, 5.545, 5.238], [8.821, 7.913, 5.539], [7.364, 7.682, 6.206], [7.902, 3.769, 6.391], [9.411, 6.702, 9.22], [3.189, 2.207, 10.241], [0.332, 0.782, 6.282], [10.494, 8.426, 7.572], [4.266, 2.076, 9.109], [10.331, 9.633, 8.661], [9.469, 2.91, 8.387], [9.49, 4.502, 10.667], [4.723, 3.605, 8.987], [4.781, 6.489, 9.133], [5.361, 0.886, 9.393], [10.488, 4.592, 6.683], [1.016, 7.548, 5.272], [9.618, 2.973, 10.028], [3.54, 8.05, 5.9], [9.413, 3.357, 6.827], [5.582, 6.999, 10.507], [9.433, 2.526, 16.029], [0.295, 0.471, 7.885], [8.521, 1.987, 10.624], [10.304, 8.426, 5.941], [4.291, 10.225, 12.592], [1.853, 0.997, 5.846], [0.727, 8.421, 11.35], [7.234, 7.262, 10.407], [2.0, 2.49, 11.255], [6.66, 2.899, 12.59], [10.08, 1.607, 14.885], [9.912, 2.078, 5.959], [6.963, 6.157, 5.903], [5.696, 5.211, 10.884], [0.962, 4.961, 9.209], [3.625, 4.202, 6.004], [1.872, 6.428, 7.404], [4.069, 9.634, 17.718], [8.22, 7.802, 9.222], [3.296, 10.039, 10.089], [5.458, 4.967, 9.308], [10.054, 8.882, 12.366], [3.558, 1.579, 7.773], [3.666, 2.724, 5.315], [0.589, 2.458, 10.498], [4.738, 9.855, 9.336], [2.117, 1.079, 12.124], [4.324, 0.111, 5.699], [2.386, 6.914, 5.92], [5.187, 4.408, 6.372], [7.48, 7.823, 7.806], [10.358, 5.759, 10.112], [4.714, 9.126, 6.244], [2.556, 3.998, 7.228], [0.628, 6.79, 11.139], [6.66, 4.547, 18.424], [5.89, 3.538, 13.814], [2.108, 8.864, 12.074], [6.7, 4.818, 6.749], [1.29, 4.928, 7.64], [10.052, 10.528, 15.402], [8.826, 9.34, 9.301], [6.181, 5.761, 23.417], [0.931, 8.515, 21.656], [3.149, 3.506, 17.881], [0.923, 5.787, 21.465], [2.643, 7.329, 19.549], [9.079, 9.634, 19.542], [7.325, 10.362, 12.569], [4.435, 8.517, 21.644], [4.434, 0.542, 21.459], [6.181, 0.511, 23.412], [7.528, 5.898, 15.49], [2.679, 5.762, 23.41], [9.684, 9.635, 21.954], [7.929, 1.798, 23.049], [2.824, 4.486, 19.859], [7.93, 7.047, 23.046], [1.222, 1.167, 19.345], [6.482, 3.072, 15.213], [4.205, 2.196, 16.616], [4.431, 1.8, 23.043], [4.43, 3.266, 21.654], [4.512, 0.274, 19.337], [6.107, 4.437, 19.924], [9.681, 8.2, 23.481], [0.525, 7.606, 17.664], [7.871, 0.755, 19.34], [6.179, 8.202, 23.468], [2.223, 8.675, 18.117], [4.431, 7.052, 23.038], [2.984, 0.247, 15.075], [6.179, 2.952, 23.478], [6.328, 9.795, 19.874], [0.927, 3.263, 21.653], [9.678, 5.758, 23.417], [7.937, 8.512, 21.656], [9.567, 9.552, 17.188], [9.676, 4.382, 21.946], [9.678, 2.95, 23.474], [5.161, 8.059, 14.401], [7.488, 7.979, 13.406], [4.283, 6.018, 19.396], [2.677, 4.383, 21.946], [5.852, 7.16, 19.465], [2.684, 8.201, 23.467], [2.953, 2.226, 14.901], [9.684, 0.509, 23.425], [8.865, 6.578, 16.634], [8.13, 8.168, 17.675], [2.678, 2.951, 23.473], [2.684, 9.634, 21.942], [7.936, 0.536, 21.468], [4.432, 5.787, 21.461], [7.79, 5.743, 18.282], [0.929, 1.798, 23.045], [2.685, 0.51, 23.41], [3.181, 1.839, 19.181], [5.882, 0.059, 15.592], [5.118, 4.767, 17.786], [7.829, 7.633, 19.58], [6.181, 4.383, 21.948], [7.927, 3.258, 21.654], [0.928, 7.049, 23.045], [9.683, 1.777, 19.249], [1.024, 2.162, 14.486], [7.928, 5.786, 21.464], [0.799, 6.091, 19.373], [0.884, 10.285, 17.925], [1.211, 2.73, 17.968], [0.926, 0.54, 21.464], [2.572, 9.969, 19.828], [6.187, 9.635, 21.943], [1.871, 5.933, 16.022], [8.908, 9.466, 13.789], [4.213, 9.391, 15.644], [6.478, 6.72, 14.327], [7.55, 3.269, 17.891], [9.34, 8.212, 15.49], [10.134, 4.467, 19.561], [4.772, 7.167, 11.945], [9.147, 1.259, 13.57], [6.315, 1.677, 16.601], [3.721, 5.237, 12.709], [2.507, 3.977, 15.935], [2.664, 5.944, 14.107], [7.867, 1.626, 12.241], [4.251, 3.234, 13.659], [2.587, 5.586, 17.804], [8.065, 0.424, 17.353], [5.653, 5.183, 13.658], [10.445, 5.231, 16.724], [9.71, 7.076, 19.869], [5.825, 9.002, 12.547], [2.819, 7.839, 16.301], [9.74, 3.393, 17.846], [5.957, 1.47, 18.655]]}, "run_times": ["melt and quench of 2 cells with the learned potential PET-MAD, 64 runs (167 atoms): 3,161 to 8,061 s each on 4 vCPUs (AMD EPYC).", "r²SCAN relaxation, 128 runs (167 atoms): 102 to 1,540 s each on 16 vCPUs (AMD EPYC, Intel Xeon).", "HSE06 single point, 4 runs (167 atoms): 429 to 644 s each on 16 vCPUs (AMD EPYC)."]}